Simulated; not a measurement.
{"formula": "Mg2CuZn2", "space_group": "Cmc2_1", "property": "orbital make-up of the electronic states", "method": {"name": "r²SCAN, with Löwdin's projections of the states", "program": "our DFT code", "known_error": "In our tests on 61 crystals, our DFT code and VASP agreed within 0.05 eV on a centre and 1 point on a share nine times in ten, but another choice of orbitals often changes a share by 10 to 60% of itself, and typically moves a centre by 0.1 eV, or by 0.3 for an early metal's d and 0.7 for a metal's p."}, "notes": ["Our DFT code projects the states on free atoms' orbitals, made orthogonal by Löwdin's method, and our own script averages over energy, so counts and shares are approximate.", "A shell's centre is the mean energy of the middle 80% of its filled states, over all its element's atoms, and its marks are the means around their 10% and 90% points. Its count includes its share of the bonds, so a formally empty shell has one too.", "In our tests against measurement (in arXiv:1505.05245 and arXiv:2007.11150), r²SCAN put the d states of Zn and Cd 1.6 to 3.2 eV too high.", "Energies are from the Fermi level, and states are counted down to −12 eV, or −17 for Zn 3d. A shell may have gaps between its marks, so its centre is a mean and needn't be a level. Weight in a distant band can pull a mark far out, and the centre too.", "Densities of states are of both spins, and are converged to about 5%, except beside narrow peaks and in dips. Those at the Fermi level are averaged over about 0.1 eV, so beside a steep edge they take in its tail."], "caution": "Some of these results are doubtful; see the notes after them.", "structure": {"cell": {"a": 4.262, "b": 14.504, "c": 5.268}, "sites": [["Mg", "4a", 0, 0.0711, 0], ["Mg", "4a", 0, 0.2762, 0.2526], ["Cu", "4a", 0, 0.1212, 0.5136], ["Zn", "4a", 0, 0.3549, 0.7687], ["Zn", "4a", 0, 0.4631, 0.1618]], "relaxed_in": "r²SCAN", "starting_structure": "a calculated one from the Alexandria database"}, "values": {"filled_shells": {"Cu 3d": {"electrons_per_atom": 9.8, "centre_eV": -3.39, "lower_mark_eV": -4.0, "upper_mark_eV": -2.8}, "Zn 3d": {"electrons_per_atom": 10.0, "centre_eV": -7.7, "lower_mark_eV": -8.1, "upper_mark_eV": -7.4}}, "states_at_the_fermi_level_per_eV_per_atom": 0.23, "mean_states_per_eV_per_atom_in_ranges_from_the_fermi_level": {"−1.5 to 0 eV": 0.32, "−0.3 to 0 eV": 0.26, "0 to 0.3 eV": 0.23, "0 to 1.5 eV": 0.26}, "shares_at_the_fermi_level_percent": {"Cu 3d": 4, "Zn 3d": 1, "the rest": 96}, "states_at_the_fermi_level_per_eV_per_atom_of_its_element": {"Cu 3d": 0.041, "Zn 3d": 0.004}}, "ground_state": {"method": "r²SCAN", "program": "our DFT code", "energy_above_hull_meV_per_atom": 74, "magnetic_order": "none"}, "notes_on_the_results": {"notes": ["Within 1.5 eV of the Fermi level the density of states, per eV and atom and averaged over about 0.1 eV, is highest (0.38) at −0.90 eV. Within 1.5 eV of the Fermi level it is lowest (0.22) at +0.20 eV.", "The rest of the states lies in shells that aren't named, such as most elements' outer s, or in no orbital, as between the atoms. At the Fermi level it is so large that the named shells are a poor description. Most metals' empty p shells aren't projected on, so their neighbours' counts and shares take in part of that weight."]}, "run_times": {"this_property": ["Our DFT code, r²SCAN single point with density of states (10 atoms, 567 k-points, 3,328-point k-mesh for the density of states): 67 s on 16 vCPUs (AMD EPYC)."]}}